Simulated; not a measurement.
{"formula": "Mg2CoH5", "space_group": "P4/nmm", "property": "band gap under pressure", "method": {"name": "r²SCAN, from cells of slightly less and more volume with the shape and atoms relaxed, at 0 K", "program": "dft", "known_error": "In our tests of r²SCAN on nine mostly stiff crystals without moments, the gap's dE/d ln V was on average 1.0 eV from the measured one and its dE/dP 7 meV per GPa, though a soft crystal's error per GPa can be many times that."}, "caution": "Some of these results are doubtful; see the notes after them.", "structure": {"origin_choice": 2, "cell": {"a": 4.415, "c": 6.542}, "sites": [["Mg", "2a", 0.75, 0.25, 0], ["Mg", "2b", 0.75, 0.25, 0.5], ["Co", "2c", 0.25, 0.25, 0.2422], ["H", "2c", 0.25, 0.25, 0.0062], ["H", "8j", 0.0092, 0.0092, 0.2704]], "relaxed_in": "r²SCAN", "starting_structure": "a calculated one from the Materials Project"}, "values": {"gap_slope_with_pressure_meV_per_GPa": -3.4, "gap_slope_with_log_volume_eV": 0.26, "least_direct_gap_slope_with_log_volume_eV": -0.09, "hydrostatic_bulk_modulus_GPa": 76.4}, "ground_state": {"method": "r²SCAN", "program": "dft", "energy_above_hull_meV_per_atom": 0, "band_gap_eV": 0.39, "magnetic_order": "none"}, "notes_on_the_results": {"notes": ["With 1% less and more volume (steps of 0.01 in ln V), and the shape and atoms relaxed, the pressure changes by +0.78 and −0.75 GPa, which is a bulk modulus of 76.4 GPa. Each 1% of volume changes a by 0.33% and c by 0.34%.", "The r²SCAN gap changes by −3 meV when squeezed and by +3 meV when stretched, so dE/d ln V is 0.26 eV and dE/dP is −3.4 meV per GPa.", "The least direct gap changes by +1 meV when squeezed and by −1 meV when stretched, so its dE/d ln V is −0.09 eV and its dE/dP is 1.1 meV per GPa.", "A slope of under 1 eV in the volume is within the method's error, so even its sign is unsure.", "The remaining notes are on the crystal's structure and ground state.", "In r²SCAN, a gap as narrow as this crystal's is often half the real one, or less."]}, "run_times": {"this_property": ["r²SCAN relaxation in a fixed cell, 5 runs (16 atoms, 294 k-points): from 5 s (1 step) to 10 s (5 steps) on 16 vCPUs (AMD EPYC), summing to 39 s.", "r²SCAN single point with band energies, 3 runs (16 atoms, 245 k-points, bands at 44 k-points): 11 to 13 s each on 4 vCPUs (AMD EPYC), summing to 36 s.", "Together these used 13 vCPU-minutes."]}}